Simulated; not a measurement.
{"formula": "Ag5Al2", "space_group": "P-1", "property": "orbital make-up of the electronic states", "method": {"name": "r²SCAN, with Löwdin's projections of the states", "program": "our DFT code", "known_error": "In our tests on 61 crystals, our DFT code and VASP agreed within 0.05 eV on a centre and 1 point on a share nine times in ten, but another choice of orbitals often changes a share by 10 to 60% of itself, and typically moves a centre by 0.1 eV, or by 0.3 for an early metal's d and 0.7 for a metal's p."}, "notes": ["Our DFT code projects the states on free atoms' orbitals, made orthogonal by Löwdin's method, and our own script averages over energy, so counts and shares are approximate.", "A shell's centre is the mean energy of the middle 80% of its filled states, over all its element's atoms, and its marks are the means around their 10% and 90% points. Its count includes its share of the bonds, so a formally empty shell has one too.", "Energies are from the Fermi level, and states are counted down to −12 eV, or −17 for Al 3p. A shell may have gaps between its marks, so its centre is a mean and needn't be a level. Weight in a distant band can pull a mark far out, and the centre too.", "Densities of states are of both spins, and are converged to about 5%, except beside narrow peaks and in dips. Those at the Fermi level are averaged over about 0.1 eV, so beside a steep edge they take in its tail."], "caution": "Some of these results are doubtful; see the notes after them.", "structure": {"cell": {"a": 4.849, "b": 4.98, "c": 5.072, "alpha": 100.05, "beta": 96.87, "gamma": 102.38}, "sites": [["Ag", "1a", 0, 0, 0], ["Ag", "2i", 0.1534, 0.2882, 0.5584], ["Ag", "2i", 0.2925, 0.5937, 0.1425], ["Al", "2i", 0.4183, 0.8529, 0.7151]], "relaxed_in": "r²SCAN", "starting_structure": "a calculated one from the Alexandria database"}, "values": {"filled_shells": {"Ag 4d": {"electrons_per_atom": 9.8, "centre_eV": -5.37, "lower_mark_eV": -6.7, "upper_mark_eV": -4.0}, "Al 3p": {"electrons_per_atom": 2.6, "centre_eV": -3.7, "lower_mark_eV": -7.2, "upper_mark_eV": -0.6}}, "states_at_the_fermi_level_per_eV_per_atom": 0.25, "mean_states_per_eV_per_atom_in_ranges_from_the_fermi_level": {"−1.5 to 0 eV": 0.28, "−0.3 to 0 eV": 0.27, "0 to 0.3 eV": 0.24, "0 to 1.5 eV": 0.24}, "shares_at_the_fermi_level_percent": {"Al 3p": 45, "Ag 4d": 13, "the rest": 42}, "states_at_the_fermi_level_per_eV_per_atom_of_its_element": {"Ag 4d": 0.045, "Al 3p": 0.4}}, "ground_state": {"method": "r²SCAN", "program": "our DFT code", "energy_above_hull_meV_per_atom": 26, "magnetic_order": "none"}, "notes_on_the_results": {"notes": ["Within 1.5 eV of the Fermi level the density of states, per eV and atom and averaged over about 0.1 eV, is highest (0.30) at the lower end of that range. Within 1.5 eV of the Fermi level it is lowest (0.23) at +1.25 eV.", "The rest of the states lies in shells that aren't named, such as most elements' outer s, or in no orbital, as between the atoms. At the Fermi level it is so large that the named shells are a poor description. Most metals' empty p shells aren't projected on, so their neighbours' counts and shares take in part of that weight.", "The remaining notes are on the crystal's structure and ground state.", "Another structure of this formula, one from Alexandria in space group C2/c, lies 6 meV per atom below the crystal."]}, "run_times": {"this_property": ["Our DFT code, r²SCAN single point with density of states (7 atoms, 448 k-points, 2,548-point k-mesh for the density of states): 51 s on 16 vCPUs (AMD EPYC)."]}}